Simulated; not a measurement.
{"formula": "Mg2SbN3", "space_group": "Cmc2_1", "property": "effective masses", "method": {"name": "r²SCAN without spin–orbit coupling or phonons, as the bare bands' conductivity masses, averaged over each edge's carriers at 300 K", "program": "The DFT code and BoltzTraP2 26.3.1", "known_error": "In our tests against HSE06 with spin–orbit coupling, r²SCAN's mean masses were 8% off for the electrons of 12 semiconductors and 13% off for the holes of nine, which were mostly too light."}, "notes": ["A carrier's mass is the harmonic mean over directions.", "The distance to the next band is the least at one k-point, among the states within 0.1 eV of the edge.", "The remaining notes are on the crystal's structure and ground state.", "The gap in r²SCAN is typically 20 to 30% too narrow, by our tests."], "structure": {"cell": {"a": 10.256, "b": 5.897, "c": 5.357}, "sites": [["Mg", "8b", 0.1703, 0.1622, 0], ["Sb", "4a", 0, 0.3245, 0.4942], ["N", "4a", 0, 0.347, 0.8752], ["N", "8b", 0.1605, 0.1745, 0.3894]], "relaxed_in": "r²SCAN", "starting_structure": "a calculated one from the Materials Project"}, "values": {"electron_mass_mₑ": 0.25, "electron_masses_by_direction_mₑ": {"along c": 0.21, "along b": 0.25, "along a": 0.28}, "electron_density_of_states_mass_mₑ": 0.24, "effective_density_of_conduction_states_at_300_K_per_cm3": 2.9e+18, "conduction_bottom_at": "Γ", "distance_to_the_next_conduction_band_eV": 2.34, "hole_mass_mₑ": 1.1, "hole_masses_by_direction_mₑ": {"along c": 0.43, "along b": 4.2, "along a": 5.3}, "hole_density_of_states_mass_mₑ": 2.2, "effective_density_of_valence_states_at_300_K_per_cm3": 8e+19, "valence_top_at": "Γ", "distance_to_the_next_valence_band_eV": 0.15}, "ground_state": {"method": "r²SCAN", "program": "dft", "energy_above_hull_meV_per_atom": 0, "magnetic_order": "none"}, "run_times": {"this_property": ["r²SCAN single point with band energies (12 atoms, 72 k-points, bands at 68 k-points): 11 s on 4 vCPUs (AMD EPYC).", "r²SCAN single point with band energies, 5 runs (12 atoms, 72 k-points): from 9 s (bands at 124 k-points) to 25 s (bands at 250 k-points) on 16 vCPUs, summing to 84 s.", "BoltzTraP2, band interpolation and Boltzmann transport (12 atoms, 5 bands, 694 irreducible k-points): 38 s on 4 vCPUs (AMD EPYC).", "Together these used 26 vCPU-minutes."]}}